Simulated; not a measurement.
{"formula": "Mg5Al", "space_group": "P-62m", "property": "Bader charges", "method": {"name": "r²SCAN, with Bader's analysis of the density", "program": "our DFT code", "known_error": "In our tests on over 100 crystals, our DFT code's and VASP's mean charges of an element differed by 0.01 e in the median, and by about 0.3 e at most, in perchlorates, where our DFT code's match a calculation with all the electrons."}, "notes": ["A Bader charge is not an oxidation state: in a salt it's usually smaller, and in an alloy it also counts how the atoms share the space.", "Our own script averages the atoms' charges, and gives any maximum of the density on a bond between two like atoms of a non-metal or metalloid to those atoms.", "Electrons between the atoms, as in an electride, count as an atom's unless the density has a maximum there."], "caution": "Some of these results are doubtful; see the notes after them.", "structure": {"cell": {"a": 5.407, "c": 5.039}, "sites": [["Mg", "2c", "1/3", "2/3", 0], ["Mg", "3g", 0.3243, 0, 0.5], ["Al", "1a", 0, 0, 0]], "relaxed_in": "r²SCAN", "starting_structure": "a calculated one, made by putting other elements into a structure from the Materials Project or the Crystallography Open Database and relaxing it with the learned potential PET-OMat"}, "values": {"mean_charges_e": {"Mg": null, "Al": -3.58}, "mean_basin_volumes_Å3": {"Mg": 11.6, "Al": 54.1}, "electrons_outside_the_atoms_per_formula_unit": null}, "ground_state": {"method": "r²SCAN", "program": "our DFT code", "energy_above_hull_meV_per_atom": 28, "magnetic_order": "none"}, "notes_on_the_results": {"notes": ["The density has maxima away from the nuclei, whose 1.60 electrons per formula unit belong to no atom.", "Some are so faint that a small change of the density could remove them. Mg has +1.04 e with them and about +0.72 without, so its charge is not settled.", "The basins leave out 12% of the cell, where the density is under 0.001 electrons per bohr³ or belongs to no atom."]}, "run_times": {"this_property": ["Our DFT code, r²SCAN single point with Bader charges (6 atoms, 810 k-points): 21 s on 4 vCPUs (AMD EPYC)."]}}